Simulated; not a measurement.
{"formula": "BaPb3", "space_group": "R-3m", "property": "plasma frequency and Fermi velocity", "method": {"name": "r²SCAN", "program": "The DFT code and BoltzTraP2 26.3.1", "known_error": "In our tests on 28 metals, its plasma frequencies missed the measured ones by 13% in the median and were mostly too high, most of all in the magnets Fe and FeSn, at 1.7 and 2.6 times the measured."}, "notes": ["BoltzTraP2 interpolated the bands from 2784 irreducible k-points. The sums over the Fermi surface are at 300 K, without spin–orbit coupling. The plasma frequency is Drude's, unscreened. All electrons are taken to have one mean free path λ, which isn't calculated. Correlations that make electrons heavier are left out.", "The remaining notes are on the crystal's structure and ground state.", "A real form can lie above another if it is made at high pressure or temperature. DFT can also misrank two forms, as r²SCAN puts rutile above anatase, and hcp Co above bcc."], "values": {"plasma_frequency_eV": 3.95, "rms_fermi_velocity_1e5_m_per_s": 6.42, "resistivity_times_mean_free_path_1e-16_ohm_m2": 22.4, "lowest_plasma_frequency_eV": 2.88, "highest_plasma_frequency_eV": 5.49, "resistivity_times_mean_free_path_along_best_axis_1e-16_ohm_m2": 13.1, "resistivity_times_mean_free_path_along_worst_axis_1e-16_ohm_m2": 34.5}, "structure": {"cell": {"a": 7.429, "c": 25.802}, "sites": [["Ba", "3a", 0, 0, 0], ["Ba", "6c", 0, 0, 0.2162], ["Pb", "9e", 0.5, 0, 0], ["Pb", "18h", 0.143, 0.857, 0.5569]], "relaxed_in": "r²SCAN", "starting_structure": "a calculated one from the Materials Project"}, "ground_state": {"method": "r²SCAN", "program": "dft", "energy_above_hull_meV_per_atom": 7, "magnetic_order": "none"}, "notes_on_the_results": {"notes": ["The plasma frequency is 2.88 eV in the ab plane and 5.49 along c, with a root mean square of 3.95. On their own k-mesh, these sums have 0.50 states per eV and atom at the Fermi level.", "The resistivity times λ is 34.5 × 10⁻¹⁶ Ω m² in the ab plane and 13.1 along c, with a harmonic mean of 22.4.", "The remaining notes are on the crystal's structure and ground state.", "The crystal lies 7 meV per atom above another structure of this formula, one from OQMD in space group P4mm."]}, "run_times": {"this_property": ["r²SCAN single point with band energies, 12 runs (12 atoms, 128 k-points): from 8 s (bands at 28 k-points) to 88 s (bands at 1,392 k-points) on 16 vCPUs (AMD EPYC), summing to 8.2 min.", "BoltzTraP2, band interpolation and Boltzmann transport, 6 runs (12 atoms, 6 bands): from 3 s (28 irreducible k-points) to 46 s (2,784 irreducible k-points) on 4 vCPUs (Intel Xeon), summing to 74 s.", "Together these used 2.3 vCPU-hours."]}}